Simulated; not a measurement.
{"property": "XPS core-level shifts at a defect", "host": "monoclinic HfO₂", "formula": "HfO2", "space_group": "P2_1/c", "defect": "C on a site of O next to Si on a site of Hf", "symbol": "C_O–Si_Hf(+2)", "charge": 2, "series": ["Core-level shifts of Si in monoclinic HfO₂", "Core-level shifts of C in monoclinic HfO₂", "Core-level shifts of the host's atoms around a guest on a site of O next to Si on a site of Hf in monoclinic HfO₂"], "method": "Every value is calculated by DFT, and not measured, in the plane-wave PAW program VASP 6.6.1. The cell has 144 sites, on a lattice from r²SCAN in our DFT code, with one mean-value k-point, a cutoff of 410 eV and the PAW files C, Hf_sv_GW, O and Si_GW. The start is the lowest state of this charge in an earlier search of many sites, shapes and spins, in r²SCAN and HSE06. Its relaxation is in the meta-GGA r²SCAN, as a closed shell. That state's bonds, charges and core levels are used to choose at most three atoms, within 5.5 Å of the defect. On that structure, r²SCAN, the screened hybrid HSE06 and the GGA PBEsol give each one's binding energy as the difference of two total energies (ΔSCF), without and with a whole core hole. Its electron leaves the cell, the valence electrons relax, and the atoms and the other core electrons are held. The hole has no spin, and there is no spin–orbit coupling. Such an energy holds a constant of the PAW file, so only its shift is given, from a reference in the same supercell. Our own code aligns each cell with the perfect one by its far atoms' core levels, and takes out the potential of a charged defect's images, as Kumagai and Oba's point charges (Phys. Rev. B 89, 195205) in the crystal's calculated static permittivity. Bader charges are from critic2, with the smooth valence density summed in the whole density's basins, so they can differ from all-electron ones. The warm-ups start from neutral atoms' density, which in a charged cell draws a harmless warning from VASP's mixer (BRMIX).", "definitions": "A positive shift is to a higher binding energy. It's that between two peaks of one sample, with one Fermi level, in the limit of few defects. A defect that moves the Fermi level also moves all the peaks together, which isn't counted. A charged defect's own potential is counted, with no screening by free carriers or by a nearby defect of the other sign. The initial-state part is from the Kohn–Sham core level in the ground state, and the screening part is the rest, which is negative where the electrons screen the hole better than at the reference. The final state is the one that an SCF with a closed shell reached, and there are no satellites, widths or intensities. Few atoms lie beside a dilute defect, so a shift doesn't show that its peak could be seen. A small v is a vacancy.", "lab_check": "This method missed its lab check, whose mark was a mean miss of 25%. On 36 shifts of a host's atom with one or two known bonds changed, r²SCAN's mean miss was 0.63 eV, or 56% of the measured shifts' mean size (59% in HSE06 and 52% in PBEsol). Of the 34 that were measured at 0.3 eV or more, it gave 33 the right sign and 1 almost no shift, but it gave the smaller shift of Si–H in silicon the wrong sign. All are lines of O, C, Si, Ge or As, so no metal's line was checked, and none was measured at a lone defect in a bulk crystal. They are of the same bond at a surface, at an interface or in a film, where its strain, screening and charge differ. Our shift was too large in 13 of the 14 where our defect was charged (mostly O–H), and too small in 15 of the 22 where it was neutral. On 6 shifts between two forms of a guest, mostly in heavily doped or implanted samples, r²SCAN's mean miss was 2.55 eV (89%), with every sign right. Most of that miss is from two shifts in SiO₂ between forms of opposite charge, which it made about 2.5 times too large.", "known_error": "In our tests in r²SCAN, a cell about twice as large moved 35 shifts at 16 charged defects by a mean 0.02 eV (1.5% of their mean size) and at most 0.08, and 12 shifts at 6 neutral ones by a mean 0.04 eV (6%) and at most 0.15, at a deep defect in silicon. A cutoff of 600 eV with harder PAW files for the light elements moved 20 shifts by a mean 0.01 eV (0.7%). Like atoms' core levels in the perfect cells differ by up to 0.04 eV, and mostly by under 0.01, so a shift of under 0.1 eV means little. Searching 61 defects again, with three times the random moves, found a lower state at 7 of their 183 stable charges (4%).", "notes": ["In our tests on a few gas molecules, the frozen core of this PAW file for Si made Si 2p shifts about 10% larger than all-electron ΔSCF's in PySCF with bonds to F or Cl, and about 20% with bonds to O.", "In our tests on a few gas molecules, this PAW file for Hf, with its frozen core, made Hf 4f shifts from the HfO₂ molecule's line about 0.3 eV (19%) larger than all-electron ΔSCF's in PySCF."], "lines": [{"line": "Si 2p", "atom": "Si1", "which": "the defect's own Si", "neighbours_in_r²SCAN": "4 O at 1.72 to 1.86 Å and 1 C at 1.84 Å", "Bader_charge_in_r²SCAN_e": 3.08, "against": "the line of Si_Hf(0) in the same crystal", "shift_eV": {"r²SCAN": -0.32, "HSE06": -0.32, "PBEsol": -0.27}, "agreement_between_methods": "The three methods agree on the sign. They span 0.05 eV, or 16% of their mean size.", "parts_in_r²SCAN_eV": {"initial_state": -0.04, "screening": -0.28}, "alignment_and_images_included_in_r²SCAN_eV": 0.37, "reference_sites_in_r²SCAN": [{"neighbours": "4 O at 1.64 to 1.73 Å", "Bader_charge_e": 3.15}]}, {"line": "C 1s", "atom": "C2", "which": "the defect's own C", "neighbours_in_r²SCAN": "2 O at 1.44 to 1.48 Å, 1 Si at 1.84 Å and 1 Hf at 2.41 Å", "Bader_charge_in_r²SCAN_e": -0.12, "against": "the line of C_i(+4) in the same crystal", "shift_eV": {"r²SCAN": -6.32, "HSE06": -6.41, "PBEsol": -5.91}, "agreement_between_methods": "The three methods agree on the sign. They span 0.50 eV, or 8% of their mean size.", "parts_in_r²SCAN_eV": {"initial_state": -5.47, "screening": -0.85}, "alignment_and_images_included_in_r²SCAN_eV": -0.47, "reference_sites_in_r²SCAN": [{"neighbours": "4 O at 1.39 to 1.43 Å and 4 Hf at 2.61 to 2.81 Å", "Bader_charge_e": 2.1}]}, {"line": "Hf 4f", "atom": "Hf9", "which": "the Hf whose bonds the defect changes most, or one of several such, which is on or near a site of its own, 2.2 Å from the nearest part of the defect", "neighbours_in_r²SCAN": "6 O at 2.04 to 2.27 Å and 1 C at 2.41 Å", "Bader_charge_in_r²SCAN_e": 2.55, "against": "the line of Hf in the perfect crystal", "shift_eV": {"r²SCAN": 0.05, "HSE06": 0.06, "PBEsol": 0.08}, "agreement_between_methods": "The three methods agree that it's within 0.1 eV of zero. They span 0.03 eV.", "parts_in_r²SCAN_eV": {"initial_state": 0.23, "screening": -0.18}, "alignment_and_images_included_in_r²SCAN_eV": 0.29, "reference_sites_in_r²SCAN": [{"neighbours": "7 O at 2.04 to 2.25 Å", "Bader_charge_e": 2.65}]}], "structure_in_r²SCAN": {"shape": "One Si lies 0.69 Å from a 7-fold site of Hf, with 4 O at 1.72 to 1.86 Å and 1 C at 1.84 Å. One C lies between the sites, with 2 O at 1.44 to 1.48 Å, 1 Si at 1.84 Å and 1 Hf at 2.41 Å. A 3-fold site of O is empty, 2.58 Å from the Si and 1.53 Å from the C. Those two atoms are 1.84 Å apart. The empty site of O is of kind 2 of 2, which has 3 Hf at 2.04 to 2.14 Å in the perfect crystal.", "largest_force_eV_per_Å": 0.03, "triplet_above_the_closed_shell_at_this_structure_and_k_point_eV": 3.45, "nearest_and_most_shifted_atoms": {"columns": "atom, x, y and z (Å from the defect's middle), Bader charge (e), and initial-state shift (eV; C 1s, Hf 4f, O 1s and Si 2p) from its own site in the perfect crystal, or for one of the defect's own atoms from its reference", "rows": ["Si1 1.373 0.142 0.260 +3.08 -0.04", "C2 -0.357 0.619 -0.153 -0.12 -5.47", "O3 -0.684 1.663 0.777 -1.24 +1.17", "O4 -0.212 1.226 -1.500 -1.19 +1.55", "O5 1.493 -1.075 1.476 -1.48 +0.79", "O6 2.285 1.296 -0.722 -1.48 +0.74", "O7 1.790 -1.124 -0.948 -1.47 +0.70", "O8 1.791 1.274 1.670 -1.46 +0.77", "Hf9 -1.771 -0.020 -1.995 +2.55 +0.23", "Hf10 -2.280 -2.372 0.670 +2.62 +0.62", "O11 -3.126 -1.233 -0.936 -1.37 +0.74", "O12 -1.381 -1.504 2.353 -1.30 +0.51", "O13 -0.556 -1.527 -2.627 -1.31 +0.52", "O14 -0.445 -3.241 0.788 -1.30 +0.53", "O15 -2.920 1.478 -0.819 -1.34 +0.30", "O16 4.139 -0.797 -0.126 -1.30 +0.36", "O17 -3.254 -3.796 1.809 -1.33 +0.66"]}, "references": {"C_i(+4)": "One C lies between the sites, with 4 O at 1.39 to 1.43 Å and 4 Hf at 2.61 to 2.81 Å. Of the host's other atoms, these have drawn apart: Hf–O from 2.14 to 2.90 Å, O–Hf from 2.16 to 2.97 Å and Hf–O from 2.14 to 2.81 Å.", "Si_Hf(0)": "One Si lies 0.52 Å from a 7-fold site of Hf, with 4 O at 1.64 to 1.73 Å."}, "primitive_cell_Å": ["5.1136 0.0000 -0.0068", "0.0000 5.1816 0.0000", "-0.8647 0.0000 5.2237"], "supercell_matrix": [[-1, 2, -1], [1, 2, 1], [2, -1, -1]], "nearest_image_Å": 12.4}, "run_times": ["r²SCAN relaxation in VASP, with core levels and a triplet's single point, 3 runs (144 to 145 atoms): 533 to 1,021 s each on 16 vCPUs (AMD EPYC, Intel Xeon).", "r²SCAN relaxation of the perfect cell in VASP, with core levels and Bader charges (144 atoms): 341 s on 16 vCPUs (AMD EPYC).", "r²SCAN single point in VASP, and its Bader charges in critic2, 4 runs (144 to 145 atoms): 196 to 417 s each on 16 vCPUs (AMD EPYC, Intel Xeon).", "r²SCAN single points without a core hole and with each, in VASP, from a semilocal warm-up, 5 runs (144 to 145 atoms): 379 to 891 s each on 16 vCPUs (AMD EPYC, Intel Xeon).", "HSE06 single point without a core hole, in VASP, from a semilocal warm-up, 4 runs (144 to 145 atoms): 1,096 to 2,164 s each on 16 vCPUs (AMD EPYC, Intel Xeon).", "HSE06 single point with a core hole, in VASP, from a semilocal warm-up, 8 runs (144 to 145 atoms): 1,254 to 2,261 s each on 16 vCPUs (AMD EPYC, Intel Xeon).", "PBEsol single points without a core hole and with each, in VASP, from a semilocal warm-up, 5 runs (144 to 145 atoms): 199 to 1,006 s each on 16 vCPUs (AMD EPYC).", "PBEsol single point without a core hole, in VASP, from a semilocal warm-up (144 atoms): 222 s on 16 vCPUs (AMD EPYC)."]}